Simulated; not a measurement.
{"formula": "Y4Ru2Pd", "space_group": "R-3m", "property": "optical response and colour of a metal", "method": {"name": "r²SCAN", "program": "dft", "known_error": "In our tests on 21 metals, its reflectance near 633 nm missed the measured one by 4 percentage points in the median, but by 19 to 28 in copper, TiN and AuAl₂, and in an earlier test by 38 in VN."}, "notes": ["The spectrum is that of independent particles, without local fields or spin–orbit coupling. The free electrons' damping isn't calculated, but taken as 0.1 eV. The transitions between bands are smeared by 0.1 eV, and their lifetimes, which would smooth peaks and dips, are left out.", "A reflectance is a flat surface's at normal incidence, and the colour is that of its mirror reflection in daylight. They and ε are means over polarisations. The film is free-standing and has that mean ε, and the sunlight is AM1.5G. The sphere is far smaller than the wavelength, and a value for a range is a mean over photon energy.", "The lowest plasmon is taken as the first energy at which ε₁ rises through zero with an ε₂ under 2, or under 5 if that zero is sharp. The strongest peak of energy loss can lie far higher. Over 8 eV ε₁ often grazes zero, so the plasmon can be many eV wide, and another zero could have counted. Its energy hasn't been tested against measurement."], "structure": {"cell": {"a": 4.822, "c": 23.515}, "sites": [["Y", "6c", 0, 0, 0.1275], ["Y", "6c", 0, 0, 0.3781], ["Ru", "6c", 0, 0, 0.2519], ["Pd", "3a", 0, 0, 0]], "relaxed_in": "r²SCAN", "starting_structure": "a calculated one from the Alexandria database"}, "values": {"unscreened_plasma_energy_of_free_electrons_eV": 3.3, "least_unscreened_plasma_energy_over_polarisations_eV": 2.96, "polarisation_of_plasmon_and_onset": "across c", "lowest_plasmon_eV": 10.97, "interband_onset_eV": null, "reflectance_percent": {"450 nm": 49, "550 nm": 54, "633 nm": 60, "650 nm": 61}, "permittivity_at_633_nm": {"ε1": -6.1, "ε2": 19}, "interband_ε2": {"0.5 eV": 54, "0.75 eV": 51, "1 eV": 35, "1.25 eV": 30, "1.5 eV": 33, "2 eV": 18, "3 eV": 10, "5 eV": 9.0}, "plasmonic_quality_−ε1/ε2_at_633_nm": 0.32, "colour_CIELAB": {"L*": 79, "a*": 2, "b*": 6, "C*": 6}, "sunlight_absorbed_by_an_opaque_piece_percent": 41, "daylight_through_a_10_nm_film_percent": 27, "width_of_hyperbolic_range_eV": 0.0, "absorption_of_a_small_sphere_in_water_um2_per_um3": {"400 to 700 nm": 19, "700 to 1350 nm": 4.6}, "mean_interband_ε2_from_800_to_2500_nm": 39}, "ground_state": {"method": "r²SCAN", "program": "dft", "energy_above_hull_meV_per_atom": 61, "magnetic_order": "none"}, "notes_on_the_results": {"notes": ["The free electrons' plasma energy is 3.30 eV (3.5 across c and 3.0 along c). The plasmon is given for light polarised across c, where the crystal conducts best. That polarisation's ε₁ first rises through zero at 1.09 eV, but with an ε₂ of 29 that is too damped to count as a plasmon. The lowest zero that is sharp, or has little loss, is the plasmon at 10.97 eV.", "For light polarised across c, the ε₂ of the transitions between bands is already over 1 at 0.3 eV, the lowest energy that is looked at, so no onset is given. A clear window, in which it stays under 1 just above the plasmon, is looked for only where the plasmon lies under 5 eV.", "At 633 nm, depending on the polarisation, it reflects 59% across c and 61% along c, a contrast of 2 points.", "The absorption of a small sphere of it in water has no strong, clear peak between 0.5 and 5 eV, but rises to 56 μm² per μm³ by 5 eV. The sphere's plasmon needs ε₁ near −3.5 and a small ε₂.", "From 3.19 eV to 3.57 eV, ε₁ is negative for one polarisation and positive for another, and that is the widest of several such stretches. But to count as hyperbolic it has to be larger in size than ε₂ in both, and no such range is 0.05 eV wide. Within that stretch it comes nearest at 3.46 eV, where ε is −0.67 + 9.9i across c and 0.66 + 9.1i along c."]}, "run_times": {"this_property": ["r²SCAN single point with independent-particle optics (7 atoms, 392 k-points, 129 bands, k·p interpolation between the k-points): 80 s on 4 vCPUs (AMD EPYC)."]}}